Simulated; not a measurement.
{"formula": "Ag5Zn2Sn", "space_group": "Immm", "property": "optical response and colour of a metal", "method": {"name": "r²SCAN", "program": "dft", "known_error": "In our tests on 21 metals, its reflectance near 633 nm missed the measured one by 4 percentage points in the median, but by 19 to 28 in copper, TiN and AuAl₂, and in an earlier test by 38 in VN."}, "notes": ["The spectrum is that of independent particles, without local fields or spin–orbit coupling. The free electrons' damping isn't calculated, but taken as 0.1 eV. The transitions between bands are smeared by 0.1 eV, and their lifetimes, which would smooth peaks and dips, are left out.", "A reflectance is a flat surface's at normal incidence, and the colour is that of its mirror reflection in daylight. They and ε are means over polarisations. The film is free-standing and has that mean ε, and the sunlight is AM1.5G. The sphere is far smaller than the wavelength, and a value for a range is a mean over photon energy.", "r²SCAN puts the filled d bands of Ag too high, so any transitions from them begin too low, in a true metal by some tenths of an eV.", "The lowest plasmon is taken as the first energy at which ε₁ rises through zero with an ε₂ under 2, or under 5 if that zero is sharp. The strongest peak of energy loss can lie far higher. Over 8 eV ε₁ often grazes zero, so the plasmon can be many eV wide, and another zero could have counted. Its energy hasn't been tested against measurement.", "The remaining notes are on the crystal's structure and ground state.", "r²SCAN puts grey tin, the reference for Sn, about 0.1 eV per atom too far below white tin, the metal (against the real difference in Mehl et al., arXiv:2010.07168). So a metal's formation energy can be about 0.1 eV too high for each Sn atom, as our fit to measured intermetallics also finds, with a wide scatter. That changes its energy above the hull only where elemental Sn is a competing phase."], "structure": {"cell": {"a": 2.987, "b": 8.761, "c": 10.819}, "sites": [["Ag", "2a", 0, 0, 0], ["Ag", "8l", 0, 0.2701, 0.3645], ["Zn", "4i", 0, 0, 0.2443], ["Sn", "2d", 0.5, 0, 0.5]], "relaxed_in": "r²SCAN", "starting_structure": "a calculated one from the Alexandria database"}, "values": {"unscreened_plasma_energy_of_free_electrons_eV": 7.3, "least_unscreened_plasma_energy_over_polarisations_eV": 6.74, "polarisation_of_plasmon_and_onset": "along a", "lowest_plasmon_eV": 8.45, "interband_onset_eV": null, "reflectance_percent": {"450 nm": 75, "550 nm": 79, "633 nm": 80, "650 nm": 80}, "permittivity_at_633_nm": {"ε1": -23, "ε2": 17}, "interband_ε2": {"0.5 eV": 96, "0.75 eV": 63, "1 eV": 35, "1.25 eV": 24, "1.5 eV": 24, "2 eV": 16, "3 eV": 6.5, "5 eV": 3.6}, "plasmonic_quality_−ε1/ε2_at_633_nm": 1.3, "colour_CIELAB": {"L*": 91, "a*": 0, "b*": 3, "C*": 3}, "sunlight_absorbed_by_an_opaque_piece_percent": 19, "daylight_through_a_10_nm_film_percent": 24, "width_of_hyperbolic_range_eV": 0.0, "absorption_of_a_small_sphere_in_water_um2_per_um3": {"400 to 700 nm": 12, "700 to 1350 nm": 2.4}, "mean_interband_ε2_from_800_to_2500_nm": 44}, "ground_state": {"method": "r²SCAN", "program": "dft", "energy_above_hull_meV_per_atom": 72, "magnetic_order": "none"}, "notes_on_the_results": {"notes": ["The free electrons' plasma energy is 7.30 eV (7.9 along a, 6.7 along b and 7.2 along c). The plasmon is given for light polarised along a, where the crystal conducts best. With the transitions between bands, the lowest plasmon lies at 8.45 eV, where that polarisation's ε₁ rises through zero and ε₂, with the free electrons' part, is 1.8.", "For light polarised along a, the ε₂ of the transitions between bands is already over 1 at 0.3 eV, the lowest energy that is looked at, so no onset is given. A clear window, in which it stays under 1 just above the plasmon, is looked for only where the plasmon lies under 5 eV.", "At 633 nm, depending on the polarisation, it reflects 83% along a, 80% along b and 77% along c, a contrast of 5 points by the unrounded values.", "The absorption of a small sphere of it in water has no strong, clear peak between 0.5 and 5 eV, but rises to 143 μm² per μm³ by 5 eV. The sphere's plasmon needs ε₁ near −3.5 and a small ε₂."]}, "run_times": {"this_property": ["r²SCAN single point with independent-particle optics (8 atoms, 432 k-points, 216-point k-mesh for the optics, 111 bands, k·p interpolation between the k-points): 95 s on 4 vCPUs (AMD EPYC)."]}}